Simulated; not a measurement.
{"formula": "La8CoIr3", "space_group": "R-3m", "property": "a calculation that gave no result", "of": {"calculation": "the spins' linear response", "settings": {"transition": "Curie", "functional": "r2SCAN"}}, "method": {"name": "the spins' linear response, for the crystal as relaxed in r²SCAN+rVV10", "program": "dft"}, "notes": ["The remaining notes are on the crystal's structure and ground state.", "r²SCAN puts the magnetic metals Cr, Fe and Co too low in energy beside many of their compounds, so one that has been made can seem unstable, most of all where that element is among its competing phases."], "caution": "The crystal's structure or ground state is in some doubt; see the notes after the results.", "structure": {"cell": {"a": 8.554, "c": 17.407}, "sites": [["La", "6c", 0, 0, 0.2516], ["La", "18h", 0.1626, 0.8374, 0.0819], ["Co", "3a", 0, 0, 0], ["Ir", "9e", 0.5, 0, 0]], "relaxed_in": "r²SCAN+rVV10", "starting_structure": "a calculated one from the Alexandria database"}, "ground_state": {"method": "r²SCAN+rVV10", "program": "dft", "energy_above_hull_meV_per_atom": 63, "magnetic_order": "ferromagnetic"}, "notes_on_the_results": {"notes": ["The calculation in r²SCAN gave no ordering temperature. The response couldn't be completed, as happens where a moment dies on the finer mesh or the state is unstable, so there are no values.", "The remaining notes are on the crystal's structure and ground state.", "The crystal's strongest bonds, judged by their lengths, formed layers before its relaxation, and now form a three-dimensional network.", "DFT often gives a metal weak moments that the real one lacks, so this one's may not be real."]}, "run_times": {"this_calculation": ["r²SCAN single point (12 atoms, 50 k-points, spin-polarised, light settings): 36 s on 4 vCPUs (AMD EPYC).", "r²SCAN single point with exchange couplings, stopped by an error (12 atoms, 7×7×7 k-mesh, spin-polarised): 8.6 min on 16 vCPUs (AMD EPYC).", "Together these used 2.3 vCPU-hours."]}}